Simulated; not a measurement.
{"formula": "Hf2CuN", "space_group": "Cmcm", "property": "optical response and colour of a metal", "method": {"name": "r²SCAN", "program": "dft", "known_error": "In our tests on 21 metals, its reflectance near 633 nm missed the measured one by 4 percentage points in the median, but by 19 to 28 in copper, TiN and AuAl₂, and in an earlier test by 38 in VN."}, "notes": ["The spectrum is that of independent particles, without local fields or spin–orbit coupling. The free electrons' damping isn't calculated, but taken as 0.1 eV. The transitions between bands are smeared by 0.1 eV, and their lifetimes, which would smooth peaks and dips, are left out.", "A reflectance is a flat surface's at normal incidence, and the colour is that of its mirror reflection in daylight. They and ε are means over polarisations. The film is free-standing and has that mean ε, and the sunlight is AM1.5G. The sphere is far smaller than the wavelength, and a value for a range is a mean over photon energy.", "r²SCAN puts the filled d bands of Cu too high, so any transitions from them begin too low, in a true metal by some tenths of an eV.", "The lowest plasmon is taken as the first energy at which ε₁ rises through zero with an ε₂ under 2, or under 5 if that zero is sharp. The strongest peak of energy loss can lie far higher. Over 8 eV ε₁ often grazes zero, so the plasmon can be many eV wide, and another zero could have counted. Its energy hasn't been tested against measurement."], "values": {"unscreened_plasma_energy_of_free_electrons_eV": 3.56, "least_unscreened_plasma_energy_over_polarisations_eV": 2.7, "polarisation_of_plasmon_and_onset": "along a", "lowest_plasmon_eV": 15.85, "interband_onset_eV": null, "reflectance_percent": {"450 nm": 49, "550 nm": 52, "633 nm": 59, "650 nm": 58}, "permittivity_at_633_nm": {"ε1": -1.9, "ε2": 24}, "interband_ε2": {"0.5 eV": 37, "0.75 eV": 29, "1 eV": 29, "1.25 eV": 29, "1.5 eV": 27, "2 eV": 23, "3 eV": 11, "5 eV": 7.0}, "plasmonic_quality_−ε1/ε2_at_633_nm": 0.08, "colour_CIELAB": {"L*": 78, "a*": 4, "b*": 5, "C*": 6}, "sunlight_absorbed_by_an_opaque_piece_percent": 44, "daylight_through_a_10_nm_film_percent": 26, "width_of_hyperbolic_range_eV": 0.0, "absorption_of_a_small_sphere_in_water_um2_per_um3": {"400 to 700 nm": 18, "700 to 1350 nm": 4.8}, "mean_interband_ε2_from_800_to_2500_nm": 29}, "structure": {"cell": {"a": 3.196, "b": 16.365, "c": 4.397}, "sites": [["Hf", "4c", 0, 0.0995, 0.25], ["Hf", "4c", 0, 0.292, 0.25], ["Cu", "4c", 0, 0.46, 0.25], ["N", "4c", 0, 0.6962, 0.25]], "relaxed_in": "r²SCAN", "starting_structure": "a calculated one from the Alexandria database"}, "ground_state": {"method": "r²SCAN", "program": "dft", "energy_above_hull_meV_per_atom": 44, "magnetic_order": "none"}, "notes_on_the_results": {"notes": ["The free electrons' plasma energy is 3.56 eV (4.3 along a, 2.7 along b and 3.5 along c). The plasmon is given for light polarised along a, where the crystal conducts best. That polarisation's ε₁ first rises through zero at 0.87 eV, but with an ε₂ of 34 that is too damped to count as a plasmon. The lowest zero that is sharp, or has little loss, is the plasmon at 15.85 eV.", "For light polarised along a, the ε₂ of the transitions between bands is already over 1 at 0.3 eV, the lowest energy that is looked at, so no onset is given. A clear window, in which it stays under 1 just above the plasmon, is looked for only where the plasmon lies under 5 eV.", "At 633 nm, by axis, ε is −6.4 + 22i along a, −2.8 + 22i along b and 3.6 + 29i along c. Depending on the polarisation, it reflects 61% along a, 58% along b and 58% along c, a contrast of 4 points by the unrounded values.", "The absorption of a small sphere of it in water has no strong, clear peak between 0.5 and 5 eV, but rises to 49 μm² per μm³ by 5 eV. The sphere's plasmon needs ε₁ near −3.5 and a small ε₂.", "From 5.56 eV to 7.51 eV, ε₁ is negative for one polarisation and positive for another, and that is the widest of several such stretches. But to count as hyperbolic it has to be larger in size than ε₂ in both, and no such range is 0.05 eV wide. Within that stretch it comes nearest at 6.34 eV, where ε is 1.1 + 6.6i along a, 0.95 + 4.8i along b and −1.1 + 5.9i along c."]}, "run_times": {"this_property": ["r²SCAN single point with independent-particle optics (8 atoms, 560 k-points, 280-point k-mesh for the optics, 134 bands, k·p interpolation between the k-points): 1.9 min on 4 vCPUs (AMD EPYC)."]}}